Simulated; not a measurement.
{"film": "NiAl", "face": "NiAl(100)", "precursor": "Ni(acac)2", "co_reactants": ["Al(C2H5)3"], "abbreviations": {"Hacac": "acetylacetone (enol), C5H8O2", "acac": "acetylacetonate, C5H7O2"}, "about": "A calculated cycle of thermal atomic layer deposition (ALD), in growth on one face of the film itself, so it says nothing of nucleation on another material. Its values are calculated, and use a measurement only where they say so. The precursor and the process may never have been tried, and volatility wasn't calculated. * marks an adsorbed species, (g) a gas and (s) a solid. Formulas show which atoms are joined, and no multiple bonds.", "caveat": "In rev-vdW-DF2's tests of this slab with Cl, CO and an adatom, a finer k-mesh than the energies' moved an energy of adsorption by up to 0.02 eV (1.4%), a wider cell (where the site was the same) by 0.007 eV (0.4%), and more held layers by 0.03 eV (1.9%), where the percentages are of those energies' mean size.", "series": ["Thermal ALD on NiAl(100) with Al(C2H5)3, in which the metal's precursor changes", "Thermal ALD on NiAl(100) from Ni(acac)2, in which the co-reactant changes", "Thermal ALD from Ni(acac)2 and Al(C2H5)3, in which the film or its face changes"], "conditions": "Ni(acac)2 at 10 Pa for 2 s, then Al(C2H5)3 at 100 Pa for 10 s, each followed by 5 s in vacuum. Single Al(C2H5)3 units are in equilibrium with larger molecules, which are taken to land as such units with no barrier.", "method": {"slab": "The slab was cut from the crystal at rev-vdW-DF2's lattice (a = 2.881 Å), and is 8.6 Å thick, with its lowest 57% of atoms held and Al outermost. In rev-vdW-DF2 its surface energy is 26% above that of the lowest face that was tried, (110), at chemical potentials midway between those of the film's equilibria with its two neighbouring solids.", "dft": "Plane-wave PAW DFT in our DFT code. Each adsorbed fragment and each step was calculated alone on a slab about 11 to 14 Å wide. Learned potentials proposed poses and paths, and rev-vdW-DF2 gave the structures and the adsorbates' harmonic vibrations. r²SCAN+rVV10, optB88-vdW and RPBE are single points on those. optB88-vdW is close kin to rev-vdW-DF2, so their agreement shows little. RPBE has no dispersion, and can leave a molecule unbound on those structures, which acts as a false barrier to its landing, so its kinetics means little for bulky precursors.", "network": "The steps were listed by rule: the loss of each ligand, the scissions of small fragments, chosen transfers of H and of ligands, and the ways to volatile products. A step outside that list may be faster. A metal complex or silane that any of our cycles doses is taken only in the pose in which it lands, even where a step makes it on the face. Some have a form that is lower by 0.2 to about 2 eV, so such a step can be far too slow. A larger ligand breaks down only by the one or two routes that a rough search with the learned potential PET-MAD found easiest, and takes H in one order. That choice matters: for one Ru precursor, adding other cycles' carbon fragments cut the growth 7 to 600 times, and the precursor's own deposition thousands of times. The co-reactant by itself runs on all this cycle's steps, which depend on the precursor's ligands, so its own deposit, and whether growth counts as self-limited, can differ greatly between cycles on one face.", "rates": "Harmonic transition-state theory, on the adsorbates' own modes less a saddle's lowest, with those under 50 cm⁻¹ raised to that, and ideal gases with their full entropy. There's no tunnelling, and equivalent paths count once. Diffusion and a molecule's landing in its adsorbed state are assumed to have no barrier. An atom joins or leaves a solid, with no barrier, as a bare adatom. On a flat face a lone one usually lies well above the solid, so the last ligand may leave more easily at a real step or island. A metal atom can also do so with one of the face's O, as at a kink, and in a further run with one halogen. Either can give etching, which may or may not be real. Where DFT's layers of a compound film's own elements, or of Al or Zn, gather into islands, atoms also pass straight between those and the solids, which can speed etching as well as growth, though a step's values are a lone adatom's. Other atoms first have to leave theirs.", "simulation": "Our own mean-field rate equations, with 15 sites a nm² and nothing fitted to measurements, ran from the clean face for up to 100 cycles. Residues can go on building up for thousands, so even a growth that isn't marked as still changing may later fall, or stop. By-products never return, one with a metal, Si or B but no C or H leaves no faster than its vapour pressure in that functional allows (where it isn't also a reactant, and the calculated solids and 100 Pa of O2 can make it up; RPBE's is often many powers of ten above the others', and can give false etching), and the face keeps its structure. In a cycle, residues stay on top and block the face, and a solid that their chemical potentials favour is only noted. The precursor was also run by itself, on the steps that all its cycles on this face share, and once more with its metal's carbides, nitrides, oxides and phosphides free to grow and one atomic layer of the film within reach. Any carbon of its own can also become graphite, with no barrier, in a third such run, and in no other. In those three its own O, and its N except on a nitride, are crowded as its other fragments are. No other solid has a surface of its own, so the model can miss the growth of an oxide that ends a real window. The cycles ended sooner only where they repeated exactly, or were very slow to integrate. Any others are marked as still changing if their deposit varied by over 5% plus 0.005 atoms a nm² in the last 30, unless they swing. A swing's mean can depend on the time steps. The metal and each calculated compound of the film's two elements can grow, with no barrier to nucleation or to mixing, though a bare metal atom reaches a compound only through its pure solid, and one atomic layer of the earlier film can react in each cycle, or in the whole of a reactant's run by itself. Many windows rest on that depth. Bare foreign adatoms that are under 1e-20 a site name no solid, unless the face also holds islands of them, or bare carbon chains.", "crowding": "A fragment's binding weakens as in DFT's layers of it, or of one with the same two or more atoms other than H, and steeply beyond the densest, which a small cell can make too sharp for a large ligand. Any other, and NH3, is raised by the layer's spreading pressure times its van der Waals footprint, and if it's volatile by at most its binding. Any attraction in DFT's layers is left out, unless single atoms gather into islands. A gas with a calculated vapour pressure counts as volatile above 1e-4 Pa, a sharp switch that can itself start or stop the growth. Only this cycle's own layers lend their curves, so another cycle on this face may crowd the same fragment differently. A molecule that may lie on top of the layer takes almost no room, so one that evaporates slowly can pile up past a layer. A metal complex's saddle is raised as its reactants are, and any other by the mean of its two sides. There are no hydrogen bonds between unlike species, so NH3 and H2O are hindered too much. In 5678 of our rev-vdW-DF2 calculations of a fragment or a saddle in a layer of another, made after this rule was chosen, the mean rise was 0.52 eV, and 0.80 eV by this rule, whose mean error was 0.50 eV (77% of the rises' mean size). 40% of those layers were of O, CO, Cl or F, and 75% on pure metals. A full layer can jam, since a step's products need their whole size in it, which can give a false lack of growth. Growth can be very sensitive to those sizes: making one residue 7% smaller cut one cycle's a hundredfold, and giving fragments that differ only in H their own sizes, in place of one, moved some onsets by over 200 K, in several functionals alike. The model also assumes that H crowds only H, that bare metal atoms crowd only each other, that a co-reactant's own O, N, halogen, Si, B, Al or Zn species crowd only each other (but for O beside a halide or oxide precursor), and that all the rest crowd each other. In DFT's layers those groups do crowd each other. The assumption stands in for a real layer's defects and for reactions on top of it, so the groups' amounts can add up to more than a real face holds. One further run has a single group. Where a layer was calculated in two cells, and its lone fragment binds more strongly in the wider one than in the narrower, that gain is left out, as is any smaller repulsion."}, "checks_against_measurements": ["This model missed our pass mark against published processes (70% of each outcome right, and temperatures within 50 K, better than guessing their median and 75% in order). So did an earlier version, whose cases guided its changes. It ran at its own doses, on flat faces, and is fitted to no case, but wasn't built blind to any. Growth counted, self-limited or not, at any temperature that the paper tried, unless one foreign solid stayed favoured. The figures are rev-vdW-DF2's. Its new cases are too few for a pass. Of 6 processes that grew the metal, it grew it in 3, but all of those are just old cases with one more dose. In 6 that grew an oxide or a nitride, it grew no metal, but nothing else either. For 7 precursors, its temperatures of decomposition were a mean 219 K from the published ones (42% of the absolute temperature; +162 K with its sign), or 120 K (23%; +40 K) if their carbon can become graphite, against 85 K for guessing their median. Many of the published ones are only upper bounds, and one is disputed. On the old cases, which are no test of the changes, it grew the metal in 19 of the 24 that did (RPBE in 4, and rev-vdW-DF2 in 2 if every adsorbate crowds every other), and wrongly in 3 of the 11 that didn't. It was off by 78 K (16%; +58 K) in 18 lowest reported temperatures of growth, against 47 K for guessing, and by 267 K (50%; +255 K) in 8 of decomposition, or 126 K (24%; +37 K) with graphite, against 86 K. Temperatures outside 50 to 650 °C count as those ends, and without graphite 9 of the 15 precursors didn't decompose below 650 °C. Most of the processes that grew the metal burn the ligands of Ru, Rh or Ir, and none confirms the model's growth from a chloride, or of a silicide or an aluminide.", "The model also missed our pass mark on published processes for Co, Cu, Ni, Pt, W and four nitrides, with no silicide or aluminide among them. They were listed beforehand, but the model was then changed after runs on closely related cycles, and a few weren't calculated. In rev-vdW-DF2 it grew the metal in 13 of 15 that did (7 if every adsorbate crowds every other, and 4 in RPBE), though two of those were only a Cu precursor's own decomposition. The count stayed at 13 until more of nitrogen's steps were added, which made it 14, but that came after these results had been seen, so the gain is no test. It grew the metal in just 2 of 12 more that had been set aside as poorer tests. It grew a conducting nitride in 2 of 10 that did, and only from 450 °C. Of 28 that gave an oxide, another nitride or nothing, it wrongly grew the conductor in 11 (4 with that crowding), and nothing in 14. With O₂ or O₃ as the only co-reactant, all 12 processes of Co, Cu, Ni and W really gave oxides, but it gave the metal in 7. It was off by a mean 122 K (23% of the absolute temperature; +89 K with its sign) in 11 lowest reported temperatures of growth, most of all on the nitrides, against 79 K for guessing their median. In 11 temperatures of decomposition, many only bounds and none on Cu or Ni, it was off by 264 K (51%; +264 K), or 135 K (26%; +84 K) with graphite, against 66 K. Those figures count as 650 °C the 2 that didn't grow below that, and the 7 that didn't decompose (1 with graphite).", "Against the tabulated enthalpies of 26 whole reactions of 12 precursors (halides, carbonyls and RuO₄), for each molecule of precursor, the mean absolute error was 1.57 eV (47% of the mean size) in rev-vdW-DF2, 1.59 (47%) in r²SCAN+rVV10, 1.94 (57%) in optB88-vdW and 1.76 (52%) in RPBE. Every one was too far uphill in every method, so the methods' spread doesn't show this error. VASP repeated three of them in all but RPBE, and was a further 0.05 to 0.36 eV uphill (2% to 13% of the error). In rev-vdW-DF2, 93 differences between them of over 0.3 eV (5.1 on average) were 15% off, and 95% had the right sign. So rev-vdW-DF2 missed our pass mark (0.5 eV and 15%). For 3 that burn two precursors' ligands, the mean absolute error was 5.53 eV (8.9% of the mean size) in rev-vdW-DF2, 4.46 (7.1%) in r²SCAN+rVV10, 5.67 (9.1%) in optB88-vdW and 4.88 (7.8%) in RPBE. So rev-vdW-DF2 missed our pass mark (the same).", "Against 15 barriers of small molecules on Ru, Rh, Ir and NiAl, derived from measurements (three are those of functionals that match molecular beams, one of them RPBE), the mean absolute error was 0.41 eV (46% of the mean size) in rev-vdW-DF2, 0.50 (55%) in r²SCAN+rVV10, 0.35 (39%) in optB88-vdW and 0.16 (18%) in RPBE. On average rev-vdW-DF2 put the 7 from the gas 0.56 eV (77%) too low, the 5 splittings on the surface 0.29 eV (31%) too low and the 3 recombinations 0.28 eV (22%) too high. In rev-vdW-DF2, 29 differences between them of over 0.2 eV (0.87 on average) were 58% off, and 86% had the right sign. So rev-vdW-DF2 missed our pass mark (0.2 eV and 25%, with differences under 50% off and 85% right in sign). RPBE met it. Trends between faces are barely tested. No measured case had a halogen, a precursor or a large ligand, or was on Mo or a silicide.", "Against 9 binding energies of H, O and small molecules on Ru, Rh and Ir, derived from measurements, the mean absolute error was 0.33 eV (29% of the mean size) in rev-vdW-DF2, 0.49 (43%) in r²SCAN+rVV10, 0.33 (29%) in optB88-vdW and 0.29 (25%) in RPBE. In rev-vdW-DF2, all of them were too strong. RPBE's error is mostly that of NH₃ and two alkanes, which it binds too weakly or not at all. In rev-vdW-DF2, 7 differences between them of over 0.2 eV (0.61 on average) were 25% off, and 100% had the right sign. So rev-vdW-DF2 missed our pass mark (0.2 eV and 25%, with differences under 50% off and 85% right in sign). Trends between faces are barely tested. No measured case had a halogen, a precursor or a large ligand, or was on Mo or a compound."], "this_network": {"fragments": 72, "steps": {"with a saddle": 93, "with no saddle on their lowest proposed path": 4, "with an estimated top": 5}, "layers": 14}, "how_steps_are_given": "Each functional's list is the reaction energy and the barrier (electronic, in eV), and log10 of the rate constant per second at 200, 300 and 400 °C. All are for the bare face, and count from reactants that lie apart, so crowding changes them. A rate is the constant times each reactant's coverage, and a landing's is for one site at its dose's pressure. The bonds and the prefactor are rev-vdW-DF2's, and the prefactor goes with the electronic barrier at 300 °C. The lists of fastest steps rank only scissions, chosen transfers and desorption, and not additions or most other reverse steps, which may be faster.", "cycle": {"simulation": "rev-vdW-DF2's at 400 °C", "outcome": "no growth of NiAl, with solid C favoured; the co-reactant by itself, from the clean face, goes on depositing its own metal", "route": "A closed route for one unit of film, which doesn't run at any useful rate. It's pieced together from the commonest steps in any of that simulation's cycles, with a preference for taking up a co-reactant and for ordinary by-products.", "net": {"reaction": "Ni(acac)2(g) + 3 Al(C2H5)3(g) → NiAl(s) + 2 Al(C2H5)2(acac)(g) + 5 C2H4(g) + 5/2 H2(g)", "electronic energy, and free energy at 200, 300 and 400 °C with each gas at 1 bar, in eV": {"rev-vdW-DF2": [-1.44, -5.33, -6.0, -6.67], "r²SCAN+rVV10": [-1.03, -4.92, -5.6, -6.26], "optB88-vdW": [-1.43, -5.32, -6.0, -6.66], "RPBE": [-1.44, -5.33, -6.0, -6.67]}, "agreement": "The functionals agree on the sign at 300 °C, where they differ by up to 0.40 eV, or 7% of its mean size.", "by_other_methods": {"about": "Enthalpy at 298 K, partly from measurement. The gases and the solid's free atoms are in each method, in Gaussians, with rev-vdW-DF2's vibrations. The atoms condense by their elements' measured enthalpies of sublimation (CRC Handbook, 2000), and a compound forms from its elements in rev-vdW-DF2. It has no spin–orbit coupling, whose lowering of a heavy atom would put deposition further downhill. No rate or simulation uses it. Against the tabulated enthalpies of 12 reductions of gaseous halides and oxides by H₂, the mean absolute error was 0.46 eV (20% of the mean size) in ωB97M-V, 0.55 (23%) in ωB97M(2) and 0.35 (15%) in CCSD(T). So ωB97M-V missed our pass mark (0.5 eV and 15%). On the 26 reactions by which the slabs' methods were checked, the mean absolute error was 0.72 eV (21% of the mean size) in ωB97M-V, 0.85 (25%) in ωB97M(2) and 0.32 (9.4%) in CCSD(T). On the 3 that burn ligands, the mean absolute error was 1.68 eV (2.7% of the mean size) in ωB97M-V, 1.68 (2.7%) in ωB97M(2) and 0.32 (2.1%) in CCSD(T) (on the 1 that gave a value). No scored case had Rh or Ir. The double hybrid ωB97M(2) can break down on Ni and Co complexes: it gives 4.0 eV for Ni(CO)4 → Ni + 4 CO, over twice CCSD(T)'s 1.9. No scored case had Co.", "enthalpy_at_25_°C_eV": {"CCSD(T)": -2.05, "ωB97M-V": -2.12, "ωB97M(2)": -1.4}}}, "doses": [{"dose": "Ni(acac)2", "sum": "Ni(acac)2(g) + 3 Al* → NiAl(s) + 2 Al(acac)*", "steps": [{"step": "Ni(acac)2(g) → Ni(acac)2*", "rev-vdW-DF2": [-6.69, 0.0, 3.7, 3.7, 3.6], "r²SCAN+rVV10": [-7.03, 0.0, 3.7, 3.7, 3.6], "optB88-vdW": [-6.88, 0.0, 3.7, 3.7, 3.6], "RPBE": [-3.77, 0.0, 3.7, 3.7, 3.6]}, {"step": "Ni(acac)2* → Ni(acac)* + acac*", "rev-vdW-DF2": [-0.8, 0.35, 9.2, 9.9, 10.3], "r²SCAN+rVV10": [-0.6, 0.47, 8.0, 8.8, 9.4], "optB88-vdW": [-0.92, 0.34, 9.4, 10.0, 10.4], "RPBE": [-0.91, 0.35, 9.2, 9.8, 10.3], "bonds_at_the_saddle": "Ni–O 2.77 Å", "log10_prefactor": 12.9}, {"step": "Ni(acac)* → Ni* + acac*", "rev-vdW-DF2": [-0.41, 0.23, 10.3, 10.7, 11.0], "r²SCAN+rVV10": [-0.22, 0.27, 9.9, 10.4, 10.7], "optB88-vdW": [-0.51, 0.23, 10.2, 10.7, 11.0], "RPBE": [-0.31, 0.22, 10.4, 10.8, 11.1], "bonds_at_the_saddle": "Ni–O 2.24 Å", "log10_prefactor": 12.7}, {"step": "Al* + acac* → Al(acac)*", "times": "2", "note": "Its top is the highest of several saddles.", "rev-vdW-DF2": [0.66, 1.05, 2.2, 4.2, 5.7], "r²SCAN+rVV10": [0.66, 1.21, 0.5, 2.8, 4.5], "optB88-vdW": [0.73, 1.06, 2.1, 4.2, 5.6], "RPBE": [0.7, 1.08, 1.9, 4.0, 5.5], "bonds_at_the_saddle": "Al–O 1.88 Å", "log10_prefactor": 13.5}, {"step": "Ni* → Ni(s)", "reaction_energy_eV": {"rev-vdW-DF2": 0.21, "r²SCAN+rVV10": -0.05, "optB88-vdW": 0.28, "RPBE": 0.38}}, {"step": "Ni(s) + Al* → NiAl(s)", "reaction_energy_eV": {"rev-vdW-DF2": -0.79, "r²SCAN+rVV10": -0.84, "optB88-vdW": -0.71, "RPBE": -0.78}}]}, {"dose": "Al(C2H5)3", "sum": "3 Al(C2H5)3(g) + 2 Al(acac)* → 2 Al(C2H5)2(acac)(g) + 3 Al* + 5 C2H4(g) + 5/2 H2(g)", "steps": [{"step": "Al(C2H5)3(g) → Al(C2H5)3*", "times": "3", "rev-vdW-DF2": [-1.5, 0.0, 4.9, 4.8, 4.8], "r²SCAN+rVV10": [-1.7, 0.0, 4.9, 4.8, 4.8], "optB88-vdW": [-1.53, 0.0, 4.9, 4.8, 4.8], "RPBE": [-0.19, 0.0, 0.9, 0.8, 0.7]}, {"step": "Al(C2H5)3* → Al(C2H5)2* + C2H5*", "times": "3", "note": "Its lowest proposed path had no saddle. Any further barrier is the height of a pose on that path over the lowest one. In DFT further bonds parted beyond its top.", "rev-vdW-DF2": [-1.06, 0.0, 13.0, 13.1, 13.1], "r²SCAN+rVV10": [-1.05, 0.0, 13.0, 13.1, 13.1], "optB88-vdW": [-1.06, 0.0, 13.0, 13.1, 13.1], "RPBE": [-1.25, 0.0, 13.0, 13.1, 13.1], "log10_prefactor": 13.1}, {"step": "Al(C2H5)2* → Al(C2H5)* + C2H5*", "times": "3", "rev-vdW-DF2": [-0.82, 0.1, 11.3, 11.5, 11.6], "r²SCAN+rVV10": [-0.79, 0.21, 10.2, 10.6, 10.8], "optB88-vdW": [-0.87, 0.07, 11.6, 11.8, 11.9], "RPBE": [-1.02, 0.09, 11.5, 11.6, 11.7], "bonds_at_the_saddle": "Al–C 2.99 Å", "log10_prefactor": 12.4}, {"step": "Al(C2H5)* → Al* + C2H5*", "times": "3", "rev-vdW-DF2": [-0.29, 0.66, 5.3, 6.5, 7.3], "r²SCAN+rVV10": [-0.33, 0.71, 4.9, 6.1, 7.0], "optB88-vdW": [-0.28, 0.71, 4.9, 6.1, 7.0], "RPBE": [0.02, 1.06, 1.1, 3.0, 4.3], "bonds_at_the_saddle": "Al–C 2.70 Å", "log10_prefactor": 12.4}, {"step": "Al(acac)* + C2H5* → Al(C2H5)(acac)*", "times": "2", "note": "Its lowest proposed path had no saddle. Any further barrier is the height of a pose on that path over the lowest one.", "rev-vdW-DF2": [-0.44, 5.9, 7.0, 7.8], "r²SCAN+rVV10": [-0.59, 0.63, 5.8, 7.0, 7.7], "optB88-vdW": [-0.54, 6.0, 7.1, 7.9], "RPBE": [-0.49, 0.82, 3.8, 5.3, 6.3], "log10_prefactor": 12.5}, {"step": "Al(C2H5)(acac)* + C2H5* → Al(C2H5)2(acac)*", "times": "2", "rev-vdW-DF2": [0.74, 1.04, 0.1, 2.1, 3.5], "r²SCAN+rVV10": [0.75, 1.01, 0.4, 2.3, 3.7], "optB88-vdW": [0.81, 1.15, -1.2, 1.1, 2.6], "RPBE": [0.75, 1.18, -1.4, 0.9, 2.5], "bonds_at_the_saddle": "Al–C 2.13 Å", "log10_prefactor": 11.2}, {"step": "Al(C2H5)2(acac)* → Al(C2H5)2(acac)(g)", "times": "2", "rev-vdW-DF2": [3.22, 3.22, -13.7, -7.8, -3.6], "r²SCAN+rVV10": [3.56, 3.56, -17.4, -10.8, -6.2], "optB88-vdW": [3.36, 3.36, -15.2, -9.0, -4.7], "RPBE": [1.12, 1.12, 8.7, 10.7, 12.1], "log10_prefactor": 20.6}, {"step": "C2H5* → C2H4* + H*", "times": "5", "rev-vdW-DF2": [-0.39, 1.01, 2.9, 4.5, 5.6], "r²SCAN+rVV10": [-0.39, 1.05, 2.6, 4.2, 5.3], "optB88-vdW": [-0.44, 1.07, 2.3, 4.0, 5.1], "RPBE": [-0.24, 1.19, 1.1, 3.0, 4.3], "bonds_at_the_saddle": "C–H 1.57 Å", "log10_prefactor": 13.4}, {"step": "C2H4* → C2H4(g)", "times": "5", "rev-vdW-DF2": [1.8, 1.8, -2.3, 0.9, 3.2], "r²SCAN+rVV10": [1.92, 1.92, -3.7, -0.2, 2.2], "optB88-vdW": [1.85, 1.85, -2.9, 0.5, 2.8], "RPBE": [1.25, 1.25, 3.5, 5.8, 7.3], "log10_prefactor": 16.7}, {"step": "2 H* → H2*", "times": "5/2", "rev-vdW-DF2": [1.0, 1.2, 0.7, 2.9, 4.5], "r²SCAN+rVV10": [1.13, 1.35, -0.9, 1.6, 3.4], "optB88-vdW": [1.07, 1.28, -0.2, 2.2, 3.9], "RPBE": [0.84, 1.16, 1.1, 3.3, 4.8], "bonds_at_the_saddle": "H–H 0.83 Å", "log10_prefactor": 13.5}, {"step": "H2* → H2(g)", "times": "5/2", "rev-vdW-DF2": [0.04, 0.04, 11.3, 11.2, 11.1], "r²SCAN+rVV10": [0.03, 0.03, 11.4, 11.3, 11.2], "optB88-vdW": [0.05, 0.05, 11.2, 11.1, 11.0], "RPBE": [0.0, 0.0, 11.7, 11.5, 11.4], "log10_prefactor": 11.5}]}]}, "competing_reactions": {"fastest_steps_of_each_reactant_and_ligand": {"Ni(acac)2*": [{"step": "Ni(acac)2* → Ni(acac)* + acac*", "values": "as above"}, {"step": "Ni(acac)2* → Ni(CH3C(O)CHC(CH2)O)(acac)* + H*", "rev-vdW-DF2": [-0.5, 0.84, 5.4, 6.7, 7.6], "r²SCAN+rVV10": [-0.54, 0.96, 4.1, 5.6, 6.7], "optB88-vdW": [-0.58, 0.81, 5.7, 6.9, 7.7], "RPBE": [-0.48, 0.92, 4.6, 6.0, 7.0], "bonds_at_the_saddle": "C–H 1.67 Å", "log10_prefactor": 14.0}, {"step": "Ni(acac)2* + H* → Ni(acac)* + Hacac*", "note": "Its top isn't a converged saddle, but is held where a learned potential's was.", "rev-vdW-DF2": [0.01, -14.9, -9.9, -6.5], "r²SCAN+rVV10": [0.09, 2.7, -15.6, -10.5, -7.0], "optB88-vdW": [0.08, 2.75, -16.1, -11.0, -7.3], "RPBE": [-0.29, 2.56, -14.1, -9.2, -5.9], "log10_prefactor": 13.2}, {"step": "Ni(acac)2* → Ni(acac)2(g)", "rev-vdW-DF2": [6.69, 6.69, -50.5, -37.9, -29.1], "r²SCAN+rVV10": [7.03, 7.03, -54.1, -40.9, -31.6], "optB88-vdW": [6.88, 6.88, -52.5, -39.6, -30.5], "RPBE": [3.77, 3.77, -19.4, -12.2, -7.3], "log10_prefactor": 20.9}], "Al(C2H5)3*": [{"step": "Al(C2H5)3* → Al(C2H5)2* + C2H5*", "values": "as above"}, {"step": "Al(C2H5)3* → Al(C2H5)3(g)", "rev-vdW-DF2": [1.5, 1.5, 3.0, 5.6, 7.5], "r²SCAN+rVV10": [1.7, 1.7, 0.9, 3.9, 6.0], "optB88-vdW": [1.53, 1.53, 2.7, 5.4, 7.3], "RPBE": [0.19, 0.19, 13.0, 13.1, 13.1], "log10_prefactor": 18.8}], "acac*": [{"step": "acac* → CH3CCHC(CH3)O* + O*", "rev-vdW-DF2": [-0.98, 0.25, 10.6, 11.0, 11.4], "r²SCAN+rVV10": [-1.04, 0.26, 10.5, 11.0, 11.3], "optB88-vdW": [-1.03, 0.19, 11.3, 11.6, 11.8], "RPBE": [-1.25, 0.22, 10.9, 11.3, 11.6], "bonds_at_the_saddle": "C–O 2.06 Å", "log10_prefactor": 13.3}, {"step": "acac* → CH3C(CH)O* + CH3CO*", "rev-vdW-DF2": [-0.49, 0.42, 9.3, 10.2, 10.8], "r²SCAN+rVV10": [0.32, 10.4, 11.1, 11.5], "optB88-vdW": [-0.53, 0.43, 9.3, 10.1, 10.7], "RPBE": [-0.87, 0.11, 12.7, 12.9, 13.1], "bonds_at_the_saddle": "C–C 2.23 Å", "log10_prefactor": 13.9}, {"step": "acac* → CH3C(O)CHC(CH2)O* + H*", "rev-vdW-DF2": [-0.83, 0.74, 6.4, 7.5, 8.4], "r²SCAN+rVV10": [-0.97, 0.8, 5.8, 7.1, 8.0], "optB88-vdW": [-0.81, 0.78, 6.0, 7.2, 8.1], "RPBE": [-0.76, 0.73, 6.5, 7.6, 8.4], "bonds_at_the_saddle": "C–H 1.58 Å", "log10_prefactor": 14.1}], "C2H5*": [{"step": "C2H5* → C2H4* + H*", "values": "as above"}, {"step": "C2H5* → CH3CH* + H*", "rev-vdW-DF2": [-0.15, 1.28, 0.4, 2.5, 4.0], "r²SCAN+rVV10": [-0.12, 1.34, -0.3, 2.0, 3.5], "optB88-vdW": [-0.2, 1.32, -0.1, 2.1, 3.6], "RPBE": [-0.05, 1.38, -0.7, 1.6, 3.2], "bonds_at_the_saddle": "C–H 1.62 Å", "log10_prefactor": 13.7}, {"step": "C2H5* → CH2* + CH3*", "rev-vdW-DF2": [-0.59, 1.72, -4.5, -1.4, 0.7], "r²SCAN+rVV10": [-0.64, 1.81, -5.5, -2.2, 0.1], "optB88-vdW": [-0.67, 1.72, -4.5, -1.4, 0.7], "RPBE": [-0.54, 1.86, -5.9, -2.6, -0.3], "bonds_at_the_saddle": "C–C 2.16 Å", "log10_prefactor": 13.7}]}, "the_precursor_alone": {"about": "One dose and purge of the precursor on the clean face at 400 °C, in rev-vdW-DF2's simulation.", "gases_given_off_less_taken_up_per_nm2": {"H2(g)": 4.8, "Ni(acac)2(g)": -2.6, "CH3CCH(g)": 1.7, "CH3CHO(g)": 1.0, "C2H2(g)": 0.71, "CH2CCHCCH(g)": 0.49}, "left_on_each_nm2": {"O*": 6.8, "Ni*": 3.9, "CHCCHCC*": 1.7, "Al(acac)*": 1.3}, "doubt": "For its gases to leave at 400 °C, the model's crowding has to weaken their binding: CH2CCHCCH's by at least 1.7 eV. On a real face they may stay, or react in another way.", "one_of_its_routes": "2 NiAl(s) + Ni(acac)2(g) → 2 Al(acac)* + 3 Ni*", "steps": [{"step": "Ni(acac)2(g) → Ni(acac)2*", "values": "as above"}, {"step": "Ni(acac)2* → Ni(acac)* + acac*", "values": "as above"}, {"step": "Ni(acac)* → Ni* + acac*", "values": "as above"}, {"step": "Al* + acac* → Al(acac)*", "times": "2", "values": "as above"}, {"step": "1/4 Ni3Al4(s) → 3/4 Ni(s) + Al*", "times": "8/3", "reaction_energy_eV": {"rev-vdW-DF2": 0.59, "r²SCAN+rVV10": 0.63, "optB88-vdW": 0.53, "RPBE": 0.58}}, {"step": "Ni(s) → Ni*", "times": "2", "reaction_energy_eV": {"rev-vdW-DF2": -0.21, "r²SCAN+rVV10": 0.05, "optB88-vdW": -0.28, "RPBE": -0.38}}, {"step": "3 NiAl(s) + Al* → Ni3Al4(s)", "times": "2/3", "reaction_energy_eV": {"rev-vdW-DF2": 0.03, "r²SCAN+rVV10": 0.0, "optB88-vdW": 0.02, "RPBE": 0.04}}]}, "by_thermodynamics": {"about": "Each reactant's most favourable overall reaction by itself or with the film, whatever its rate, among the calculated solids and this network's gases, by rev-vdW-DF2's free energy at 300 °C.", "Ni(acac)2": {"reaction": "49/6 NiAl(s) + Ni(acac)2(g) → 11/6 Ni5Al3(s) + 4/3 Al2O3(s) + 13/2 C(s) + 7/2 CH4(g)", "electronic energy, and free energy at 200, 300 and 400 °C with each gas at 1 bar, in eV": {"rev-vdW-DF2": [-14.04, -14.95, -15.09, -15.22], "r²SCAN+rVV10": [-14.56, -15.47, -15.61, -15.74], "optB88-vdW": [-14.87, -15.79, -15.92, -16.05], "RPBE": [-11.12, -12.04, -12.17, -12.3]}, "agreement": "The functionals agree on the sign at 300 °C, where they differ by up to 3.75 eV, or 26% of its mean size."}, "Al(C2H5)3": {"reaction": "2 NiAl(s) + Al(C2H5)3(g) → Ni2Al3(s) + 9/4 C(s) + 15/4 CH4(g)", "electronic energy, and free energy at 200, 300 and 400 °C with each gas at 1 bar, in eV": {"rev-vdW-DF2": [-2.68, -4.12, -4.39, -4.65], "r²SCAN+rVV10": [-2.75, -4.18, -4.45, -4.71], "optB88-vdW": [-4.08, -4.34, -4.6], "RPBE": [-2.52, -3.95, -4.22, -4.48]}}}, "decomposition_in_the_gas": {"method": "Single points in Gaussian bases in our DFT code, on PBE0-D3(BJ) structures, for the single steps that a search with the learned potential OrbMol-v2 found likeliest. Saddles have transition-state theory's rates, and bonds that break without one a ceiling, from rejoining at every collision. The rates are for 10 Pa of the vapour in 100 Pa of N2, and are forward ones alone, so less is lost where the products rejoin. Surfaces, chains and routes of several steps aren't counted, and can be far faster. Against 5 measured rates of silanes' and aluminium alkyls' eliminations at high pressure, the rates were off by a mean factor of 18.1 in ωB97M-V, 19.8 in PBE0-D3(BJ) and 86.0 in r²SCAN-D4. As free-energy barriers, in ωB97M-V, 8 differences between them of over 0.2 eV (0.68 on average) were 29% off, and 100% had the right sign. So ωB97M-V missed our pass mark (tenfold, with differences under 50% off and 85% right in sign). No transition metal's rate was checked, nor the slowing at low pressure. These rates aren't in the simulation.", "Ni(acac)2": {"fastest_at_400_°C": "Ni(acac)2 → Ni(acac)(CH3) + CH3C(O)CHCO", "doubts": ["Some of these results are doubtful; see the notes after them."], "log10 of a ceiling on the calculated channels' forward rate per second at 200, 300 and 400 °C": {"ωB97M-V": [-10.2, -6.0, -3.0], "PBE0-D3(BJ)": [-9.4, -5.3, -2.4], "r²SCAN-D4": [-10.0, -4.3, -0.3], "ωB97M(2)": [-12.4, -6.2, -1.9], "CCSD(T)": [-10.5, -4.7, -0.6]}, "notes_on_the_results": {"doubts": ["The fastest channel, Ni(acac)2 → Ni(acac)(CH3) + CH3C(O)CHCO, needs a change of spin, so its real rate may be lower by many powers of ten.", "ωB97M-V's barrier of Ni(acac)2 → Ni(acac)(CH3) + CH3C(O)CHCO is 31 kJ/mol above CCSD(T)'s 192 (both electronic), so the main value is unsure."]}}, "Al(C2H5)3": {"fastest_at_400_°C": "Al(C2H5)3 → AlH(C2H5)2 + C2H4", "log10 of the calculated channels' forward rate per second at 200, 300 and 400 °C": {"ωB97M-V": [-1.5, 1.0, 2.8], "PBE0-D3(BJ)": [-0.8, 1.6, 3.3], "r²SCAN-D4": [0.5, 2.6, 4.2], "ωB97M(2)": [-2.0, 0.6, 2.4], "CCSD(T)": [-1.8, 0.8, 2.6]}}}}, "simulated_growth": {"about": "Simulated every 25 °C. Growth is the metal's atoms a nm² in the last cycle, and counts from 0.15. It's unlimited, as in chemical vapour deposition, if it's over 30 or if a dose of the precursor by itself still deposits over a quarter as much after 200 to 1,900 s of it, on the shared steps, which lack any traps or routes that this cycle's add. That deposit may then still be changing, by tenfold or more. What one reactant deposits otherwise is named at about that share, and etching is a net loss of the metal. Such rates assume an endless supply of gas. Self-limited growth needn't be saturated, since the cycle may clear the residues that stop a reactant by itself. A window is where growth is self-limited, the metal's share of the deposit is within 9 at.% of the film's, the precursor doesn't go on depositing with its residues, and no foreign solid is named. One is named only if it's favoured at the end of every dose (in unlimited growth, of the precursor's), among the elements and the incomplete set of compounds, nearly all binary, that were calculated. The face also has to hold over one atom a nm² of each of its foreign elements, even if only in whole ligands, so a solid may be favoured within a window too. Of several, the one that gains most for each of its atoms is named, though another may be more stable. All four functionals put every checked deposition from a halide, a carbonyl or RuO4 too far uphill, by about half of its enthalpy's mean size, so a lack of growth, or etching, may be false even where they agree.", "doubt": "As the precursor lands, a ligand already lets go of much of its hold on the metal, so its binding includes that, and its first barriers aren't those of the whole molecule. Whether a search finds such a form is partly chance, and can make similar precursors' binding differ by over 2 eV. The precursor's carbon has no sink in the model's main runs, so any that stays shuts the face, and limits the growth by assumption. A lack of deposition by the precursor alone, or a window's upper end, is therefore no sign that it's stable. In the other limit, if its carbon can also become graphite with no barrier, which may be too easy, the precursor alone still stops up to 650 °C in rev-vdW-DF2. Other residues, or fragments that don't reach bare C, can still shut the face, so that is no sign of stability either. Near or below the simulated amounts of O*, DFT's layers rebuild the face or react, so their saturation is unsure, and a real face may go on reacting.", "rev-vdW-DF2": {"outcomes": {"50 °C": "no growth of NiAl, with solid C favoured", "75 to 400 °C": "no growth of NiAl, with solid C favoured; the co-reactant by itself, from the clean face, goes on depositing its own metal", "425 to 475 °C": "no growth of NiAl, with solid Al2O3 favoured; the co-reactant by itself, from the clean face, goes on depositing its own metal", "500 to 550 °C": "the cycles deposit an excess of the co-reactant's metal, with solid Al2O3 favoured; the co-reactant by itself, from the clean face, goes on depositing its own metal", "575 to 650 °C": "the cycles deposit an excess of the co-reactant's metal, off the film's composition, with solid C favoured; the co-reactant by itself, from the clean face, goes on depositing its own metal"}, "°C": [100, 150, 200, 250, 300, 350, 400], "Ni in a cycle": [0, 0, 0, 0.014, 0, 0, 0], "Al in a cycle": [0, 0, 0, 0.015, 0, 0.0075, 0.049], "Ni from the precursor alone, with no sink for its carbon": [-0.024, 0, 0, 0, 0, 0, 0], "Ni from the precursor alone, if its residues can form solids, and its carbon graphite, with no barrier": [-0.024, 0, 0, 0, 0, 0, 0], "atoms from Al(C2H5)3 alone, in one dose after a long exposure of the clean face": [5.7, 120, 1200, 610, 300, 390, 700], "still_changing_in_the_last_cycle": "75, 250 to 275 and 575 °C", "earlier_cycles_that_did_grow_where_the_last_doesn't,_if_ten_or_more": {"100 °C": 11}, "C left in broken ligands by its first dose": [11, 10, 10, 9.8, 9.5, 9.0, 8.5], "at_400_°C_where_the_cycles_give_no_growth": {"left_on_each_nm2": {"Al*": 10, "O*": 6.9, "Al(C2H5)*": 4.7, "CHCCHCC*": 1.6}, "most_limiting_step": "The face is still slowly filling with O, of which the doses remove less than they bring."}}, "r²SCAN+rVV10": {"outcomes": {"50 to 75 °C": "no growth of NiAl, with solid C favoured", "100 to 125 °C": "no growth of NiAl, with solid C favoured; the co-reactant by itself, from the clean face, goes on depositing its own metal", "150 to 175 °C": "no growth of NiAl, with solid Al2O3 favoured; the co-reactant by itself, from the clean face, goes on depositing its own metal", "200 to 275 °C": "no growth of NiAl, with solid C favoured; the co-reactant by itself, from the clean face, goes on depositing its own metal", "300 °C": "no growth of NiAl, with solid Al2O3 favoured; the co-reactant by itself, from the clean face, goes on depositing its own metal", "325 to 400 °C": "no growth of NiAl, with solid C favoured; the co-reactant by itself, from the clean face, goes on depositing its own metal", "425 °C": "the equations couldn't be integrated", "450 to 475 °C": "no growth of NiAl, with solid Al2O3 favoured; the co-reactant by itself, from the clean face, goes on depositing its own metal", "500 to 575 °C": "the cycles deposit an excess of the co-reactant's metal, with solid Al2O3 favoured; the co-reactant by itself, from the clean face, goes on depositing its own metal", "600 to 625 °C": "the cycles deposit an excess of the co-reactant's metal, off the film's composition, with solid Al2O3 favoured; the co-reactant by itself, from the clean face, goes on depositing its own metal", "650 °C": "the cycles deposit an excess of the co-reactant's metal, off the film's composition, with solid C favoured; the co-reactant by itself, from the clean face, goes on depositing its own metal"}, "°C": [100, 150, 200, 250, 300, 350, 400], "Ni in a cycle": [0, 0, 0, 0, 0, 0, 0], "Al in a cycle": [0, 0, 0, 0, 0, 0.013, 0.083], "Ni from the precursor alone, with no sink for its carbon": [0, 0, 0, 0, 0, 0, 0], "Ni from the precursor alone, if its residues can form solids, and its carbon graphite, with no barrier": [0, 0, 0, 0, 0, 0, 0], "atoms from Al(C2H5)3 alone, in one dose after a long exposure of the clean face": [0.73, 24, 380, 3400, 8200, 30000, 62000], "still_changing_in_the_last_cycle": "525 to 575 °C", "C left in broken ligands by its first dose": [12, 12, 10, 9.0, 8.8, 8.6, 8.3], "at_400_°C_where_the_cycles_give_no_growth": {"left_on_each_nm2": {"Al*": 8.7, "O*": 7.1, "Al(C2H5)*": 4.7, "CHCCHCC*": 1.2}, "most_limiting_step": "The face is still slowly filling with O, of which the doses remove less than they bring."}}, "optB88-vdW": {"outcomes": {"50 to 75 °C": "no growth of NiAl, with solid Al2O3 favoured", "100 to 275 °C": "no growth of NiAl, with solid C favoured; the co-reactant by itself, from the clean face, goes on depositing its own metal", "300 °C": "no growth of NiAl, with solid C favoured", "325 to 425 °C": "no growth of NiAl, with solid C favoured; the co-reactant by itself, from the clean face, goes on depositing its own metal", "450 to 525 °C": "no growth of NiAl, with solid Al2O3 favoured; the co-reactant by itself, from the clean face, goes on depositing its own metal", "550 to 600 °C": "the cycles deposit an excess of the co-reactant's metal, with solid Al2O3 favoured; the co-reactant by itself, from the clean face, goes on depositing its own metal", "625 °C": "the cycles deposit an excess of the co-reactant's metal, with solid C favoured; the co-reactant by itself, from the clean face, goes on depositing its own metal", "650 °C": "the cycles deposit an excess of the co-reactant's metal, off the film's composition, with solid C favoured; the co-reactant by itself, from the clean face, goes on depositing its own metal"}, "°C": [100, 150, 200, 250, 300, 350, 400], "Ni in a cycle": [0, 0, 0, 0, 0.02, 0, 0], "Al in a cycle": [0, 0, 0, 0, 0.021, 0, 0.011], "Ni from the precursor alone, with no sink for its carbon": [0, 0, 0, 0, 0, 0, 0], "Ni from the precursor alone, if its residues can form solids, and its carbon graphite, with no barrier": [0, 0, 0, 0, 0, 0, 0], "atoms from Al(C2H5)3 alone, in one dose after a long exposure of the clean face": [0.73, 22, 250, 170, 0, 150, 190], "still_changing_in_the_last_cycle": "75, 125 and 300 to 325 °C", "C left in broken ligands by its first dose": [11, 11, 6.9, 6.0, 5.9, 5.4, 5.6], "at_400_°C_where_the_cycles_give_no_growth": {"left_on_each_nm2": {"Al*": 9.8, "O*": 8.7, "Al(C2H5)*": 4.7, "CHCCHCC*": 1.0}, "most_limiting_step": "The face is still slowly filling with C, of which the doses remove less than they bring."}}, "RPBE": {"outcomes": {"50 to 100 °C": "no growth of NiAl, with solid C favoured", "125 °C": "no growth of NiAl, with solid C favoured; the co-reactant by itself, from the clean face, goes on depositing its own metal", "150 to 175 °C": "no growth of NiAl, with solid C favoured", "200 to 400 °C": "no growth of NiAl, with solid C favoured; the co-reactant by itself, from the clean face, goes on depositing its own metal", "425 to 575 °C": "no growth of NiAl, with solid Al2O3 favoured; the co-reactant by itself, from the clean face, goes on depositing its own metal", "600 to 650 °C": "the cycles deposit an excess of the co-reactant's metal, with solid Al2O3 favoured; the co-reactant by itself, from the clean face, goes on depositing its own metal"}, "°C": [100, 150, 200, 250, 300, 350, 400], "Ni in a cycle": [0, 0, 0, 0, 0, 0.012, 0], "Al in a cycle": [0, 0, 0, 0, 0, 0.013, 0.014], "Ni from the precursor alone, with no sink for its carbon": [0, 0, 0, 0, 0, 0, 0], "Ni from the precursor alone, if its residues can form solids, and its carbon graphite, with no barrier": [0, 0, 0, 0, 0, 0, 0], "atoms from Al(C2H5)3 alone, in one dose after a long exposure of the clean face": [0.1, 0.02, 0.48, 6.7, 12, 14, 17], "still_changing_in_the_last_cycle": "225, 375, 425, 500 and 625 to 650 °C", "C left in broken ligands by its first dose": [11, 6.4, 4.5, 3.1, 3.3, 2.4, 0.92], "at_400_°C_where_the_cycles_give_no_growth": {"left_on_each_nm2": {"O*": 12, "Al(C2H5)*": 4.7, "Al*": 2.8}, "most_limiting_step": "None was confirmed. Making C2H5* → C2H4* + H* ten times faster both ways raises the growth a few cycles later from 8.5e-05 to 0.00028, the most of 21 tried that pile up no residue, but that gain fades. Over the last 20 of 200 more cycles the mean growth is 3e-06 with that haste, and 1.6e-05 without. No other step was followed so long."}}, "rev-vdW-DF2, if every adsorbate crowds every other": {"50 to 175 °C": "no growth of NiAl, with solid C favoured", "200 to 625 °C": "no growth of NiAl, with solid C favoured; the co-reactant by itself, from the clean face, goes on depositing its own metal", "650 °C": "no growth of NiAl, with solid Al2O3 favoured; the co-reactant by itself, from the clean face, goes on depositing its own metal"}}, "one_simulated_cycle": {"about": "Cycle 100 of rev-vdW-DF2's simulation at 400 °C, on each nm². Only the largest amounts are given.", "doses": [{"dose": "Ni(acac)2", "gases_given_off_less_taken_up": {}, "left_after_its_purge": {"Al*": 10, "O*": 6.9, "Al(C2H5)*": 4.7, "CHCCHCC*": 1.6, "CHCC*": 0.14}, "change_in_solids": {}}, {"dose": "Al(C2H5)3", "gases_given_off_less_taken_up": {"C2H4(g)": 0.14, "H2(g)": 0.07, "Al(C2H5)3(g)": -0.049}, "left_after_its_purge": {"Al*": 10, "O*": 6.9, "Al(C2H5)*": 4.7, "CHCCHCC*": 1.6, "CHCC*": 0.14}, "change_in_solids": {"Al(s)": 0.048}}]}, "simulated_window_up_to_400_°C": {"rev-vdW-DF2": "none", "r²SCAN+rVV10": "none", "optB88-vdW": "none", "RPBE": "none", "agreement": "No functional has one.", "rev-vdW-DF2, if every adsorbate crowds every other": "none"}}